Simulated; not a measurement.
{"formula": "Sc2H2BrCl3", "space_group": "P3m1", "property": "relaxed structure and formation energy", "method": {"name": "r²SCAN+rVV10", "program": "dft", "known_error": "On layered crystals in our tests, it missed measured formation enthalpies by 0.08 eV per atom and volumes by 1.9% on average. Its competing phases and elements may have used any of our builds. Put on one zero, their energies agreed within 0.13 meV per atom in nine of ten, but about one magnetic run in fifty ended in another state."}, "notes": ["A learned potential took the relaxation's first steps, and DFT finished it. No distortion of lower symmetry was looked for, except any that an order of spins or orbitals brings, so the crystal may be unstable against one.", "The hull is built from a list of measured and predicted phases of these elements, in the same method. Most of those were relaxed by a learned potential and then loosely by DFT, which in a few left the potential's cell as it was.", "In our tests the cohesive energies of 22 transition metals missed by 0.4 eV per atom on average, and a compound carries its elements' errors in proportion.", "The formation energy leaves out zero-point energy, which matters with so much hydrogen.", "A label such as Sc1 counts that element's sites, in the structure's order.", "Our list of phases has no other structure of this formula, so none was compared.", "The gap of a halide in r²SCAN+rVV10 is typically 25 to 35% too narrow, by our tests."], "values": {"formation_energy_eV_per_atom": -1.807, "energy_above_hull_meV_per_atom": 3, "cohesive_energy_eV_per_atom": 4.12, "band_gap_eV": 3.16, "gap_is_direct": true, "least_direct_gap_eV": 3.16, "density_g_per_cm3": 3.33, "volume_Å3_per_atom": 17.36, "magnetic_order": "none", "dimensions_of_bonding": 2, "is_polar": true, "nearest_neighbours_Å": {"Sc–H": 2.02, "Sc–Cl": 2.62, "H–Br": 2.73}, "neighbours": {"Sc1": "3 H at 2.02 Å, 3 Cl at 2.62 Å and 3 Br at 2.75 Å", "Sc2": "3 H at 2.02 Å and 6 Cl at 2.63 Å", "H1 and H2": "3 Sc at 2.02 Å", "Br": "3 H at 2.73 Å and 3 Sc at 2.75 Å", "Cl1, Cl2 and Cl3": "3 Sc at 2.62 to 2.63 Å"}, "shortest_distances_of_other_pairs_Å": {"Sc–Sc": 3.5}, "lowest_mixture_of_other_formulas": [{"formula": "ScHCl2", "space_group": "P6_3/mmc", "share_of_atoms": 0.75, "formation_energy_eV_per_atom": -1.904, "structure_is_from": "OQMD"}, {"formula": "ScHBr2", "space_group": "P6_3/mmc", "share_of_atoms": 0.25, "formation_energy_eV_per_atom": -1.528, "structure_is_from": "OQMD"}], "energy_above_that_mixture_meV_per_atom": 3}, "structure": {"cell": {"a": 3.497, "c": 13.119}, "sites": [["Sc", "1a", 0, 0, 0], ["Sc", "1a", 0, 0, 0.4879], ["H", "1b", "1/3", "2/3", 0.4881], ["H", "1c", "2/3", "1/3", 0.9976], ["Br", "1b", "1/3", "2/3", 0.8576], ["Cl", "1b", "1/3", "2/3", 0.1279], ["Cl", "1c", "2/3", "1/3", 0.3595], ["Cl", "1c", "2/3", "1/3", 0.6168]], "relaxed_in": "r²SCAN+rVV10", "before_relaxation": {"source": "a calculated one from the Open Quantum Materials Database", "space_group": "P3m1", "cell": {"a": 3.506, "c": 13.52}, "sites": [["Sc", "1a", 0, 0, 0], ["Sc", "1a", 0, 0, 0.4951], ["H", "1b", "1/3", "2/3", 0.4953], ["H", "1c", "2/3", "1/3", 0.9964], ["Br", "1b", "1/3", "2/3", 0.8613], ["Cl", "1b", "1/3", "2/3", 0.1244], ["Cl", "1c", "2/3", "1/3", 0.3703], ["Cl", "1c", "2/3", "1/3", 0.62]]}}, "notes_on_the_results": {"notes": ["Through its 3 H, 3 Br and 3 Cl, Sc1 shares faces with 6 Sc. Through its 3 H and 6 Cl, Sc2 shares faces with 6 Sc.", "The strongest bonds, judged by their lengths, form layers, and the shortest contact between those is Cl–Cl at 3.65 Å.", "The formation energy is relative to hcp Sc (ferromagnetic in r²SCAN+rVV10, unlike the real metal; the moments lower that metal by about 40 meV per Sc atom), H₂ molecules, solid Br₂ and Cl₂ molecules.", "No moments survive from a start with parallel spins.", "The band gap is direct, at Γ."]}, "run_times": {"relaxation_and_ground_state": ["The learned potential PET-MAD, first guess at the structure, which DFT may not use (8 atoms): 16 s on 4 vCPUs (Intel Xeon).", "r²SCAN+rVV10 single point (8 atoms, 98 k-points, spin-polarised): 14 s on 4 vCPUs (Intel Xeon).", "r²SCAN+rVV10 relaxation (8 atoms, 98 k-points, 7 steps): 21 s on 4 vCPUs (Intel Xeon).", "r²SCAN+rVV10 relaxation (8 atoms, 324 k-points, 2 steps): 5 s on 16 vCPUs (Intel Xeon).", "r²SCAN+rVV10 single point with band energies, 3 runs (8 atoms, 98 k-points): from 9 s (bands at 4 k-points) to 16 s (bands at 60 k-points) on 4 vCPUs (Intel Xeon), summing to 35 s.", "Together these used 7.1 vCPU-minutes."]}}